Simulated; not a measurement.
{"formula": "Fe3O4", "space_group": "Fd-3m", "property": "the elastic constants, and the bulk, shear and Young's moduli", "method": {"name": "small strains, starting from the crystal as relaxed in optB86b-vdW", "program": "VASP 6.6.1", "run_in": "optB86b-vdW", "as_run": ["VASP strained the relaxed crystal, in optB86b-vdW."], "in_general": "The cell is strained slightly along each independent direction, its atoms are relaxed, and the elastic constants are read from the stresses, in the ground state's own method and magnetic order. The moduli are Hill's means for a dense polycrystal at 0 K. They say how a perfect crystal gives at first, and nothing of when it yields or breaks. Our DFT code, VASP or ABINIT gives the forces and stresses, and our own scripts fit the constants to them. Outside our DFT code they also relax the atoms, and they correct VASP's stress for its cutoff.", "caveats": ["The ground state's runs didn't search the filling of the open d or f shell, so a state of lower energy, perhaps with a gap, may have been missed."]}, "notes": ["VASP strained the relaxed crystal, in optB86b-vdW."], "caution": "Some of these results are doubtful; see the notes after them.", "structure": {"origin_choice": 2, "cell": {"a": 8.322}, "sites": [["Fe", "8a", 0.125, 0.125, 0.125], ["Fe", "16d", 0.5, 0.5, 0.5], ["O", "32e", 0.2545, 0.2545, 0.2545]], "relaxed_in": "optB86b-vdW", "starting_structure": "a measured one from the Crystallography Open Database"}, "values": {"bulk_modulus_in_GPa": null, "shear_modulus_in_GPa": null, "Young's_modulus_in_GPa": null}, "notes_on_the_results": {"notes": ["Stiffness: no reliable result. The energy jumps in a strained cell, as it does where the electrons end in another state, so the stresses give no reliable elastic constants.", "A linear fit to the stresses all the same gives, in GPa, C₁₁ = 12.1, C₁₂ = −59.6, C₄₄ = 34.6 (atoms relaxed under strains of about 2%). By those the crystal would be mechanically unstable. These numbers may be far off, and don't count as results."]}, "run_times": {"this_calculation": ["The learned potential PET-OMat, finite-difference Hessian to precondition DFT's relaxation, 3 runs (14 atoms): 11 s each on 4 vCPUs (AMD EPYC), summing to 33 s.", "VASP, optB86b-vdW relaxation in a fixed cell for the elastic constants, 3 runs (14 atoms, 10×10×10 k-mesh, spin-polarised): from 12 min (3 steps) to 3.4 h (11 steps) on 16 vCPUs (AMD EPYC), summing to 5.1 h.", "VASP, optB86b-vdW single point for the elastic constants (14 atoms, 10×10×10 k-mesh, spin-polarised): 5.0 min on 16 vCPUs (Intel Xeon).", "Together these used 83 vCPU-hours."]}}